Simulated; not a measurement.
{"formula": "TiV7", "space_group": "R-3m", "property": "magnetic moments under pressure", "method": {"name": "r²SCAN, from cells of slightly less and more volume with the shape and atoms relaxed, at 0 K", "program": "dft", "known_error": "In our tests of r²SCAN on three strongly magnetic metals, the net moment's fall with pressure was within 12% of the measured one in two of them, but three times too small in YFe₂, and in 29 crystals whose d ln m/d ln V was 1 or more, another meta-GGA found no magnetic order in half, and typically differed by a factor of two in the rest."}, "notes": ["r²SCAN can give V, Cr or Mn moments that are too large, or that the real metal lacks, and may then make it far too soft. In one test, on ten metals in which a third or more of the atoms were of those elements and had at least 1 μB, three bulk moduli were 24 to 43% below the measured ones, and the rest within 18%.", "The remaining notes are on the crystal's structure and ground state.", "r²SCAN can give a metal moments that are too large, or that the real one lacks, and can choose the wrong order."], "caution": "The crystal's structure or ground state is in some doubt; see the notes after the results.", "structure": {"cell": {"a": 8.591, "c": 10.581}, "sites": [["Ti", "6c", 0, 0, 0.1286], ["V", "6c", 0, 0, 0.3793], ["V", "18h", 0.1634, 0.8366, 0.4565], ["V", "18h", 0.1638, 0.8362, 0.7071]], "relaxed_in": "r²SCAN", "starting_structure": "a calculated one from the Alexandria database"}, "values": {"log_moment_slope_with_log_volume": 5.16, "hydrostatic_bulk_modulus_GPa": 126}, "ground_state": {"method": "r²SCAN", "program": "dft", "energy_above_hull_meV_per_atom": 28, "magnetic_order": "antiferromagnetic", "kind_of_order_is_decided_in_this_method": false}, "notes_on_the_results": {"notes": ["With 2% less and more volume (steps of 0.02 in ln V), and the shape and atoms relaxed, in the same magnetic order, the pressure changes by +2.63 and −2.43 GPa, which is a bulk modulus of 126 GPa. Each 1% of volume changes a by 0.36% and c by 0.28%.", "The integral of the spin density's size, which is 1.04 μB per atom, changes by −10.63% when squeezed and by +10.01% when stretched, so d ln m/d ln V is 5.16.", "The remaining notes are on the crystal's structure and ground state.", "The magnetic order is undecided, since the lowest states are too close to rank with confidence."]}, "run_times": {"this_property": ["r²SCAN relaxation in a fixed cell, 7 runs (16 atoms, 500 k-points, spin-polarised): from 49 s (3 steps) to 3.5 min (4 steps) on 16 vCPUs, summing to 16 min."]}}